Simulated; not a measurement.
{"formula": "V2MnRh3", "space_group": "Cmmm", "property": "electric field gradients and quadrupole couplings", "method": {"name": "r²SCAN", "program": "dft", "known_error": "In our tests on 74 crystals, none a known magnet or with a U, 83 quadrupole couplings lay typically 10% from the measured ones, but small ones can be far off, and in four salts with nearly degenerate d orbitals Fe's Mössbauer splittings were mostly 1.6 to 3 times too large."}, "notes": ["The gradients are for atoms at rest. Vzz is the tensor's principal value of largest size. A coupling is the size of eQVzz/h, for the isotope's tabulated quadrupole moment Q (Stone, IAEA, INDC(NDS)-0833, 2021). A site's number counts its element's sites in the structure's order.", "The gradients are those of the magnetic state, whose order, uneven filling of the orbitals or slight distortion can give a site a gradient or an asymmetry that the structure's symmetry forbids. Where it makes a site's atoms differ, the largest is given. An NQR line leaves out the hyperfine field of that order, which would split it.", "The remaining notes are on the crystal's structure and ground state.", "r²SCAN can give a metal moments that are too large, or that the real one lacks, and can choose the wrong order."], "caution": "Some of these results are doubtful; see the notes after them.", "values": {"sites": {"V": {"Vzz_1e21_V_per_m2": 0.46, "asymmetry": 0.57, "Vzz_axis": "along c", "isotope": "51V", "quadrupole_coupling_size_MHz": 0.581, "highest_NQR_line_MHz": 0.12}, "Mn": {"Vzz_1e21_V_per_m2": 0.79, "asymmetry": 0.56, "isotope": "55Mn", "quadrupole_coupling_size_MHz": 6.33, "highest_NQR_line_MHz": 1.8}, "Rh1": {"Vzz_1e21_V_per_m2": -3.63, "asymmetry": 0.87}, "Rh2": {"Vzz_1e21_V_per_m2": 4.43, "asymmetry": 0.4}}}, "structure": {"cell": {"a": 3.91, "b": 11.738, "c": 3.561}, "sites": [["V", "4i", 0, 0.3326, 0], ["Mn", "2a", 0, 0, 0], ["Rh", "2c", 0.5, 0, 0.5], ["Rh", "4j", 0, 0.1683, 0.5]], "relaxed_in": "r²SCAN", "starting_structure": "a calculated one from the Alexandria database"}, "ground_state": {"method": "r²SCAN", "program": "dft", "energy_above_hull_meV_per_atom": 13, "magnetic_order": "ferrimagnetic"}, "notes_on_the_results": {"notes": ["By Löwdin's projections, V's d orbitals hold 3.80 electrons, and dxy + dx²−y² − (dxz + dyz)/2 − dz² is +0.08, with z along the axis of Vzz. These counts move charge from anions to cations, so they compare only between sites with like neighbours, and to about 0.03 electron. A positive imbalance makes Vzz more positive, but uneven p orbitals, which aren't counted, often outweigh it.", "At Mn, Rh1 and Rh2, a coarser mesh of k-points may change the gradient by up to a quarter, or by 0.04 × 10²¹ V/m² where it is small.", "Where the asymmetry is near 1, Vzz's sign and axis say little."]}, "run_times": {"this_property": ["r²SCAN single point with electric field gradients, 2 runs (6 atoms, spin-polarised): 50 s (2,304 k-points) and 78 s (4,800 k-points) on 16 vCPUs.", "r²SCAN single point (6 atoms, 1,080 k-points, spin-polarised): 93 s on 4 vCPUs (AMD EPYC).", "Together these used 40 vCPU-minutes."]}}